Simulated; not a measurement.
{"formula": "BaPb2Ti2O7", "space_group": "R32", "property": "effective masses", "method": {"name": "r²SCAN without spin–orbit coupling or phonons, as the bare bands' conductivity masses, averaged over each edge's carriers at 300 K", "program": "The DFT code and BoltzTraP2 26.3.1", "known_error": "In our tests against HSE06 with spin–orbit coupling, r²SCAN's mean masses were 8% off for the electrons of 12 semiconductors and 13% off for the holes of nine, which were mostly too light."}, "notes": ["A carrier's mass is the harmonic mean over directions.", "The distance to the next band is the least at one k-point, among the states within 0.1 eV of the edge.", "Spin–orbit coupling on its heavy atoms can change the masses markedly.", "Coordinates of k are in the reciprocal axes of the conventional cell.", "The remaining notes are on the crystal's structure and ground state.", "In a wide-gap oxide of Ti, V, Nb, Ta, Mo or W, the gap in r²SCAN is typically 0 to 15% below the measured edge of absorption, by our tests.", "With spin–orbit coupling a gap in r²SCAN is usually too narrow, so it needn't be nearer the real one than the gap without."], "structure": {"cell": {"a": 5.724, "c": 24.316}, "sites": [["Ba", "3a", 0, 0, 0], ["Pb", "6c", 0, 0, 0.2138], ["Ti", "6c", 0, 0, 0.4239], ["O", "3b", 0, 0, 0.5], ["O", "18f", 0.0132, 0.3895, 0.0682]], "relaxed_in": "r²SCAN", "starting_structure": "a calculated one from the Alexandria database"}, "values": {"electron_mass_mₑ": 1.7, "electron_masses_by_direction_mₑ": {"in the ab plane": 1.2, "along c": 26}, "electron_density_of_states_mass_mₑ": 5.2, "effective_density_of_conduction_states_at_300_K_per_cm3": 3e+20, "conduction_bottom_at": "near k = (0.31, 0.37, 0.51)", "distance_to_the_next_conduction_band_eV": 0.2, "hole_mass_mₑ": 1.7, "hole_masses_by_direction_mₑ": {"in the ab plane": 1.5, "along c": 2.0}, "hole_density_of_states_mass_mₑ": 1.5, "effective_density_of_valence_states_at_300_K_per_cm3": 4.8e+19, "valence_top_at": "Γ", "distance_to_the_next_valence_band_eV": 0.71}, "ground_state": {"method": "r²SCAN", "program": "dft", "energy_above_hull_meV_per_atom": 74, "magnetic_order": "none"}, "run_times": {"this_property": ["r²SCAN single point with band energies, 2 runs (12 atoms, 49 k-points): 11 s (bands at 1 k-point) and 12 s (bands at 32 k-points) on 4 vCPUs (Intel Xeon).", "r²SCAN single point with band energies, 4 runs (12 atoms, 49 k-points): from 11 s (bands at 164 k-points) to 29 s (bands at 320 k-points) on 16 vCPUs, summing to 73 s.", "BoltzTraP2, band interpolation and Boltzmann transport (12 atoms, 5 bands, 337 irreducible k-points): 5 s on 4 vCPUs (Intel Xeon).", "Together these used 21 vCPU-minutes."]}}